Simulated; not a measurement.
{"formula": "Sc2GaVO6", "space_group": "R3", "property": "magnetic ordering temperature, exchange couplings and magnons", "method": {"name": "r²SCAN+U (U = 1 eV on V) fit to collinear orders' energies, with a classical Monte Carlo", "program": "The DFT code and UppASD 6.0.2", "known_error": "On oxides and fluorides with a U it was mostly too low, and came within a quarter of the measured ordering temperature for 7 of 9 in our first test but only 1 of 11 in a second, where it gave 0.1 to 2 times the measured one, and it was far too high for a ferromagnetic iodide."}, "notes": ["These values belong to the calculated collinear order, which may well not be the real one, and another order would have others.", "The couplings are from the energies of collinear orders, with the relaxed crystal held. 18 runs were made, in cells of up to 40 atoms. The k-meshes have 24 to 60 points.", "The model leaves out anisotropy, which can hold a collinear order against a small gain.", "The Curie–Weiss temperature is much rougher than an ordering temperature, and can have the wrong sign where couplings compete.", "A coupling's neighbours are the number of such pairs that an atom of its first site has, on average.", "With the same couplings, quantum spins S would have mean-field and Curie–Weiss temperatures (S + 1)/S times as large as these classical ones.", "With a U the couplings and magnons may still be too strong. Classical spins order too low, which can hide that in the temperature.", "The remaining notes are on the crystal's structure and ground state.", "In our tests on oxides, the gap in r²SCAN with a U missed measured ones by 0.5 eV on average, and was about as often too wide as too narrow.", "r²SCAN+U can choose the wrong magnetic order, or give one to a crystal that really has none."], "caution": "Some of these results are doubtful; see the notes after them.", "structure": {"cell": {"a": 5.184, "c": 13.832}, "sites": [["Sc", "3a", 0, 0, 0], ["Sc", "3a", 0, 0, 0.4965], ["Ga", "3a", 0, 0, 0.2111], ["V", "3a", 0, 0, 0.7082], ["O", "9b", 0.0447, 0.3528, 0.2752], ["O", "9b", 0.0463, 0.6887, 0.7763]], "relaxed_in": "r²SCAN+U (U = 1 eV on V)", "starting_structure": "a calculated one from the Alexandria database"}, "values": {"neel_temperature_K": null, "mean_field_temperature_K": null, "curie_weiss_temperature_K": -11, "model_keeps_the_order": false, "magnon_bandwidth_meV": null, "mean_spins_with_what_they_induce_μB": {"V": 2.0}, "chief_couplings": [{"pair": "V–V", "distance_Å": 5.18, "neighbours": 6, "spins": "67% opposed", "J_meV": -0.38}, {"pair": "V–V", "distance_Å": 5.5, "neighbours": 6, "spins": "67% opposed", "J_meV": -0.11}, {"pair": "V–V", "distance_Å": 7.56, "neighbours": 6, "spins": "parallel", "J_meV": 0.0}, {"pair": "V–V", "distance_Å": 8.98, "neighbours": 6, "spins": "67% opposed", "J_meV": 0.0}, {"pair": "V–V", "distance_Å": 9.16, "neighbours": 6, "spins": "67% opposed", "J_meV": 0.0}]}, "ground_state": {"method": "r²SCAN+U", "program": "dft", "energy_above_hull_meV_per_atom": 52, "magnetic_order": "antiferromagnetic"}, "notes_on_the_results": {"notes": ["They are fitted to E = −Σ J e·e over pairs of unit vectors, so a positive J favours parallel spins. There are 6 couplings, out to 9.2 Å, which take in those of longer bonds. Of the couplings, 1 is too small to tell from none, and taken as none. The fit misses the energies by 0.00 meV per spin, where those energies span 1.9 meV per spin.", "All of one atom's couplings add up to: V +0.96 meV. In such a sum each counts as positive where it favours this order. In the model, parallel spins lie 1.9 meV per spin above this order, with the structure held.", "Cooled in UppASD, the model ends in a spiral or canted state, 0.10 meV per spin below this order. That gain is 17.7% of the cooled state's energy. In that state the V–V pairs at 5.18 Å that are parallel in this order have a mean cosine of −0.50, and the V–V pairs at 5.18 Å that are opposed in this order have a mean cosine of −0.48.", "In a classical Monte Carlo (UppASD) the cooled state orders at 1.8 K, against 4.5 K in mean field. Since that state isn't the collinear order that was calculated, neither of its temperatures is given as a value. Many other orders have almost the same energy, and the order in which the simulated sample began may only be frozen in, so the Monte Carlo's figure is an upper bound."]}, "run_times": {"this_property": ["r²SCAN+U single point, 16 runs (spin-polarised): from 15 s (20 atoms, 48 k-points) to 53 s (40 atoms, 24 k-points) on 16 vCPUs (AMD EPYC), summing to 10 min.", "r²SCAN+U single point, 2 runs (20 atoms, 49 k-points, spin-polarised): 20 to 23 s each on 4 vCPUs (AMD EPYC).", "UppASD, classical Heisenberg Monte Carlo temperature scan with the model's ground state (2 spins and 30 couplings per cell, supercells of some thousands of spins): 29 s on 16 vCPUs (Intel Xeon).", "Together these used 2.8 vCPU-hours."]}}